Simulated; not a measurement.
{"material": "LiAl", "structure_type": "B32", "space_group": "Fd-3m (227)", "method": "Plane-wave PAW DFT, on a perfect, fully ordered crystal. r²SCAN, PBEsol and RPBE each relaxed it at 0 K within its space group, and searched its primitive cell for a lower electronic or magnetic state. Each keeps its own lattice. The main method is r²SCAN, whose lattice and moments any further method takes, with no such search. Spin–orbit coupling is left out unless it's named. Each film or square line is a flawless single crystal at 295 K, with the bulk's bands, and with walls that are assumed to scatter every electron diffusely. Grain boundaries, liners, surface states and confinement are left out, so the narrowest widths only show that model's limit. It's solved in the relaxation-time approximation, in which each state takes the transport time of the nearest patch of the Fermi surface in the bulk's full Boltzmann solution for scattering by phonons. A mean is over 192 evenly spread orientations, as for long grains in series.", "lab_check": "This model passed its lab check on elemental metals' films. With diffuse faces the main method differed from 16 measured rises in resistivity of thin single-crystal films, of 6 elemental metals and nearly all from one laboratory, by 39% on average (12 too low), where our limit for passing is 50%, and gave about half of the one magnet's. It differed from 12 less certain values by a factor of 1.5 on average. An earlier study of this model missed a stricter limit on more films. Lines are unchecked. No compound has a firm check.", "conventional_cell_by_method": {"r²SCAN": {"a_A": 6.3437}, "PBEsol": {"a_A": 6.3186}, "RPBE": {"a_A": 6.4137}}, "primitive_cell_in_r²SCAN": {"vectors_A": [[0.0, 3.1718, 3.1718], [3.1718, 0.0, 3.1718], [3.1718, 3.1718, 0.0]], "fractional_sites": [["Li", 0.75, 0.75, 0.75], ["Li", 0.5, 0.5, 0.5], ["Al", 0.25, 0.25, 0.25], ["Al", 0.0, 0.0, 0.0]]}, "largest_difference_from_a_fuller_solution_on_the_Cartesian_axes_at_5_to_20_nm_percent": {"r²SCAN": 0.5, "PBEsol": 0.5, "RPBE": 0.6}, "widths_nm": [2, 3, 4, 5, 7, 10, 15, 20, 30, 50], "mean_resistivity_uohm_cm": {"r²SCAN": {"bulk": 38.4, "film": [132.0, 105.0, 90.4, 81.2, 70.0, 61.1, 53.8, 49.9, 46.0, 42.8], "line": [249.0, 181.0, 147.0, 126.0, 102.0, 83.1, 68.3, 60.8, 53.2, 47.1]}, "PBEsol": {"bulk": 33.7, "film": [104.0, 83.3, 72.3, 65.3, 56.9, 50.2, 44.8, 41.9, 39.1, 36.8], "line": [188.0, 138.0, 113.0, 97.7, 79.8, 66.1, 55.3, 49.8, 44.2, 39.8]}, "RPBE": {"bulk": 35.3, "film": [108.0, 86.8, 75.3, 68.1, 59.3, 52.4, 46.7, 43.8, 40.9, 38.5], "line": [195.0, 144.0, 118.0, 102.0, 83.1, 68.9, 57.6, 51.9, 46.2, 41.7]}}, "least_and_most_of_the_orientations_tried_in_r²SCAN_uohm_cm": {"film": {"5 nm": [77.2, 84.2], "10 nm": [58.8, 62.5], "20 nm": [48.7, 50.6]}, "line": {"5 nm": [119.0, 131.0], "10 nm": [80.7, 85.5], "20 nm": [59.8, 62.1]}}, "by_top_face_in_r²SCAN_uohm_cm": {"(001), with the current along [110]": {"film": {"5 nm": 80.1, "10 nm": 61.4, "20 nm": 50.4}, "line": {"5 nm": 120.0, "10 nm": 80.9, "20 nm": 60.0}}, "(001), with the current at right angles to [110]": {"film": {"5 nm": 80.1, "10 nm": 61.4, "20 nm": 50.4}, "line": {"5 nm": 120.0, "10 nm": 80.9, "20 nm": 60.0}}, "(110), with the current along [1-10]": {"film": {"5 nm": 77.4, "10 nm": 58.8, "20 nm": 48.7}, "line": {"5 nm": 120.0, "10 nm": 80.9, "20 nm": 60.0}}, "(110), with the current at right angles to [1-10]": {"film": {"5 nm": 81.9, "10 nm": 61.8, "20 nm": 50.5}, "line": {"5 nm": 127.0, "10 nm": 84.5, "20 nm": 61.9}}, "(111), with the current along [10-1]": {"film": {"5 nm": 77.2, "10 nm": 59.4, "20 nm": 49.2}, "line": {"5 nm": 119.0, "10 nm": 80.7, "20 nm": 59.9}}, "(111), with the current at right angles to [10-1]": {"film": {"5 nm": 77.2, "10 nm": 59.4, "20 nm": 49.2}, "line": {"5 nm": 126.0, "10 nm": 82.9, "20 nm": 60.5}}}, "mean_resistivity_of_a_10_nm_line": {"range_across_methods_as_percent_of_their_mean": 23.0, "over_copper's_in_the_same_functional": {"r²SCAN": 10.2, "PBEsol": 8.24, "RPBE": 7.93}}, "mean_resistivity_of_a_5_nm_line": {"range_across_methods_as_percent_of_their_mean": 26.0, "over_copper's_in_the_same_functional": {"r²SCAN": 8.68, "PBEsol": 6.81, "RPBE": 6.59}}, "run_times": ["r²SCAN relaxation of the crystal, with a search for lower electronic states, in the DFT code (4 atoms): 18 s on 16 vCPUs (AMD EPYC).", "PBEsol relaxation of the crystal, with a search for lower electronic states, in the DFT code (4 atoms): 13 s on 32 vCPUs (AMD EPYC).", "RPBE relaxation of the crystal, with a search for lower electronic states, in the DFT code (4 atoms): 16 s on 32 vCPUs (AMD EPYC).", "r²SCAN phonons and phonon-limited resistivity, in the DFT code (4 atoms): 257 s on 32 vCPUs (AMD EPYC).", "PBEsol phonons and phonon-limited resistivity, in the DFT code (4 atoms): 170 s on 32 vCPUs (AMD EPYC).", "RPBE phonons and phonon-limited resistivity, in the DFT code (4 atoms): 186 s on 32 vCPUs (Intel Xeon)."]}